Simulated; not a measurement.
{"material": "I4/mcm CuAl₂(101) on Pnnm CuSe₂(010)", "family": "joints between two conductors", "design": {"substrate": "CuSe2", "film": "CuAl2", "fit": 1}, "method": "One abrupt interface between two stoichiometric slabs in vacuum, at 0 K, with the film strained to the substrate. Indices are on the axes of each space group's standard setting. Each crystal was relaxed beforehand in r²SCAN+rVV10 in VASP. The learned potential PET-MAD ranked its faces and endings, and with D3 chose the arrangement, and but for magnetic metals and some other magnets set the film's thinning and inner displacements and each slab's far face, which DFT holds as they are. r²SCAN+rVV10 in our DFT code (PAW, 480 eV, dipole correction) relaxed up to 6 Å on each side of the interface, and the same atoms of each slab alone, for up to three pairs of endings. The values are those of the pair with the highest work of separation less the cost of its two cuts, which is the potential's less what the bare slabs gain in DFT.", "check_against_measurements": {"summary": "The works were compared with published values for 30 pairs. The 6 pairs of solid elements, whose values rest on estimated surface energies, were 0.27 J/m² off (root mean square), but the 24 of a metal on a carbide, nitride or boride, mostly measured as liquid drops and then raised by 28% (the median by which the solid metals' calculated surface energies exceed their liquids' measured surface tensions), were 1.3 J/m² too high on average, and their differences hardly beat predicting none (1.15 against 1.26 J/m²). The work functions of 41 faces, nearly all of elements, were 0.31 eV off, and 0.11 eV too low on average. Works between other compounds, and the distance, are unchecked. About a fifth of the library was added after this comparison: most of its magnets, ordered alloys and semimetals, every crystal of over 24 atoms, and those with Pr, Nd or a noble gas.", "properties": {"work of separation": {"bar": "missed, with an error in a change of 1.18 J/m², against a bar of 0.45 and 1.44 for predicting no change", "least_change_taken_as_resolved": "1.45 J/m²"}, "contact potential": {"bar": "missed, with an error in a change of 0.41 eV, against a bar of 0.30 and 0.82 for predicting no change", "least_change_taken_as_resolved": "0.45 eV"}}}, "warnings": ["Nothing tests how far the two crystals would react in time, or whether this interface could be grown. Other faces, endings or oxygen contents can give very different values."], "caution": "Some of these results are doubtful; see the notes after them.", "substrate": {"formula": "CuSe2", "space_group": "Pnnm", "lattice_lengths_A": [5.006, 6.195, 3.737], "face": "(010)", "cells_in_the_ending": 1, "outer_planes_before_relaxing": "Se, Cu at 0.7 Å, Se at 1.4 Å", "on_the_relaxed_bare_face": "each element's outermost atom lies at a depth of 0.0 Å for Se and 0.9 Å for Cu", "bare_work_function_eV": 5.22}, "film": {"formula": "CuAl2", "space_group": "I4/mcm", "lattice_lengths_A": [5.99, 5.99, 4.791], "face": "(101)", "cells_in_the_ending": 1, "outer_planes_before_relaxing": "Al, Cu at 0.3 Å, Al at 0.7 Å, Al at 1.9 Å", "on_the_relaxed_bare_face": "each element's outermost atom lies at a depth of 0.0 Å for Al and 0.3 Å for Cu", "note": "The lattice lengths are the unstrained crystal's, and the bare levels the strained film's.", "bare_work_function_eV": 4.74}, "fit": "5 cells of CuAl₂(101) on 6 of CuSe₂(010), with [10-1] along [001], in 112.2 Å² and 177 atoms; the film is strained by +0.3% and −2.6% in the plane and +1.6% along its normal", "values": {"work_of_separation_J_per_m2": 1.6, "shortest_distance_across_A": 2.34, "contact_potential_eV": -0.48}, "standard_errors": {}, "definitions": {"work_of_separation_J_per_m2": "The energy to part the interface into two relaxed slabs, with the film still strained.", "shortest_distance_across_A": "The shortest distance between an atom of the substrate and one of the film.", "contact_potential_eV": "The film's work function less the substrate's, on the bare faces that join."}, "search": ["the learned potential PET-MAD, with D3's dispersion, relaxed 32 placings, and has a work of separation of 1.72 J/m² for this one", "CuSe₂ ends, before relaxing and in one cell of its face, in Se, Cu at 0.7 Å, Se at 1.4 Å", "CuAl₂ ends, before relaxing and in one cell of its face, in Al, Cu at 0.3 Å, Al at 0.7 Å, Al at 1.9 Å"], "other_endings": [], "bonding": "shortest distance across 2.34 Å (Al–Se, the film's atom first); contacts within 1.17 times their covalent radii and 0.7 Å of both atoms' shortest: Al–Se 11.6 per nm² at 2.34–2.68 Å, Cu–Se 6.2 per nm² at 2.36–2.87 Å, Cu–Cu 0.9 per nm² at 2.87 Å", "structure": {"cell_A": [[-7.474, 0.0, 0.0], [-3.737, -15.018, 0.0], [0.0, 0.0, 38.4]], "symbols": "Se Cu Se Se Cu Se Se Cu Se Se Cu Se Se Cu Se Se Cu Se Se Cu Se Se Cu Se Se Cu Se Se Cu Se Se Cu Se Se Cu Se Se Cu Se Se Cu Se Se Cu Se Se Cu Se Se Cu Se Se Cu Se Se Cu Se Se Cu Se Se Cu Se Se Cu Se Se Cu Se Se Cu Se Al Cu Al Al Cu Al Al Cu Al Al Cu Al Al Cu Al Al Cu Al Al Cu Al Al Cu Al Al Cu Al Al Cu Al Al Cu Al Al Cu Al Al Cu Al Al Cu Al Al Cu Al Al Cu Al Al Cu Al Al Cu Al Al Cu Al Al Cu Al Al Cu Al Al Cu Al Al Cu Al Al Cu Al Al Cu Al Al Cu Al Al Cu Al Al Cu Al Al Cu Al Al Cu Al Al Cu Al Al Cu Al Al Cu Al Al Cu Al Al Cu Al", "substrate_atoms": 72, "positions_from_the_learned_potential_A": [[-7.48, -6.1, 6.81], [-5.61, -7.46, 7.72], [-7.48, -9.12, 8.08], [-5.61, -6.54, 10.0], [-7.48, -9.99, 10.63], [-5.61, -8.45, 11.36], [-7.52, -5.84, 12.98], [-5.61, -7.46, 13.61], [-7.43, -9.09, 14.33], [-5.65, -6.84, 15.93], [-7.34, -10.09, 16.45], [-6.63, -8.64, 18.28], [-7.48, -1.09, 6.81], [-5.61, -2.45, 7.72], [-7.48, -4.12, 8.08], [-5.61, -1.54, 10.0], [-7.48, -4.99, 10.63], [-5.61, -3.44, 11.36], [-7.49, -0.95, 13.28], [-5.62, -2.55, 13.68], [-7.49, -3.98, 14.48], [-6.06, -1.68, 17.23], [-7.54, -5.55, 16.24], [-4.36, -5.11, 18.39], [-3.75, -6.1, 6.81], [-1.88, -7.46, 7.72], [-3.74, -9.12, 8.08], [-1.87, -6.54, 10.0], [-3.74, -9.99, 10.63], [-9.35, -8.45, 11.36], [-3.75, -5.84, 12.97], [-1.87, -7.49, 13.66], [-3.68, -9.12, 14.37], [-1.89, -6.97, 16.02], [-3.72, -10.19, 16.47], [-2.88, -9.0, 18.38], [-3.75, -1.09, 6.81], [-1.88, -2.45, 7.72], [-3.74, -4.12, 8.08], [-1.87, -1.54, 10.0], [-3.74, -4.99, 10.63], [-1.87, -3.44, 11.36], [-3.76, -0.97, 13.19], [-1.87, -2.54, 13.66], [-3.73, -3.96, 14.47], [-2.3, -1.46, 17.51], [-3.72, -5.56, 16.16], [-8.31, -4.56, 18.31], [-7.48, -11.1, 6.81], [-5.61, -12.47, 7.72], [-7.48, -14.13, 8.08], [-5.61, -11.55, 10.0], [-7.48, -15.0, 10.63], [-5.61, -13.46, 11.36], [-7.44, -11.02, 13.01], [-5.59, -12.51, 13.85], [-7.56, -14.16, 14.64], [-5.56, -11.56, 16.14], [-4.2, -0.27, 16.75], [-4.78, -13.13, 18.29], [-3.75, -11.1, 6.81], [-9.35, -12.47, 7.72], [-3.74, -14.13, 8.08], [-9.35, -11.55, 10.0], [-3.74, -15.0, 10.63], [-9.35, -13.46, 11.36], [-3.66, -11.03, 13.02], [-9.35, -12.56, 13.91], [-3.84, -14.14, 14.75], [-9.22, -11.52, 16.25], [-0.37, -0.12, 17.0], [-8.51, -13.2, 17.92], [-7.79, -13.64, 31.59], [-2.4, -0.36, 31.39], [-4.67, -1.39, 31.05], [-9.79, -14.38, 29.8], [-0.84, -0.34, 29.44], [-6.82, -14.35, 29.09], [-4.5, -1.3, 27.91], [-6.81, -0.34, 27.55], [-1.63, -1.3, 27.23], [-6.76, -14.37, 26.0], [-5.32, -0.31, 25.67], [-3.88, -2.36, 25.34], [-1.56, -1.29, 24.06], [-3.86, -0.34, 23.72], [-6.16, -1.27, 23.41], [-3.77, -2.4, 22.31], [-2.35, -0.3, 21.78], [-8.43, -14.51, 21.42], [-6.0, -1.45, 19.66], [-0.81, -0.33, 19.73], [-3.11, -1.42, 19.71], [-7.79, -1.63, 31.59], [-6.14, -3.37, 31.39], [-8.41, -4.39, 31.05], [-2.31, -2.37, 29.8], [-4.57, -3.35, 29.44], [-6.82, -2.34, 29.09], [-8.24, -4.3, 27.91], [-3.07, -3.34, 27.55], [-5.37, -4.3, 27.23], [-6.76, -2.36, 26.0], [-1.59, -3.31, 25.67], [-7.62, -5.36, 25.34], [-5.31, -4.28, 24.16], [-7.57, -3.31, 23.74], [-2.37, -4.33, 23.49], [-7.51, -5.35, 22.25], [-6.08, -3.29, 21.79], [-0.75, -2.17, 21.46], [-2.17, -4.23, 20.45], [-4.41, -3.37, 20.08], [-6.44, -4.67, 19.72], [-7.79, -7.64, 31.59], [-6.14, -9.37, 31.39], [-8.41, -10.4, 31.05], [-2.31, -8.38, 29.8], [-4.57, -9.35, 29.44], [-6.82, -8.35, 29.09], [-8.24, -10.31, 27.91], [-3.07, -9.35, 27.55], [-5.37, -10.31, 27.23], [-6.76, -8.36, 26.0], [-9.06, -9.32, 25.67], [-7.62, -11.37, 25.34], [-5.28, -10.31, 24.16], [-7.6, -9.35, 23.83], [-9.9, -10.31, 23.45], [-7.57, -11.43, 22.38], [-6.09, -9.32, 22.0], [-8.43, -8.39, 21.65], [-9.83, -10.3, 20.43], [-4.7, -9.27, 19.94], [-7.09, -10.24, 19.95], [-4.05, -4.63, 31.59], [-2.4, -6.37, 31.39], [-4.67, -7.39, 31.05], [-6.05, -5.37, 29.8], [-8.31, -6.35, 29.44], [-3.08, -5.34, 29.09], [-4.5, -7.31, 27.91], [-6.81, -6.34, 27.55], [-9.11, -7.3, 27.23], [-3.03, -5.36, 26.0], [-5.32, -6.31, 25.67], [-3.88, -8.36, 25.34], [-9.02, -7.29, 24.12], [-3.82, -6.35, 23.81], [-6.15, -7.28, 23.5], [-3.83, -8.33, 22.23], [-2.33, -6.32, 21.84], [-4.58, -5.3, 21.74], [-6.11, -7.31, 20.6], [-8.28, -6.41, 19.94], [-3.42, -6.99, 19.72], [-4.05, -10.64, 31.59], [-9.88, -12.38, 31.39], [-4.67, -13.4, 31.05], [-6.05, -11.38, 29.8], [-8.31, -12.36, 29.44], [-3.08, -11.35, 29.09], [-4.5, -13.31, 27.91], [-6.81, -12.35, 27.55], [-9.11, -13.31, 27.23], [-3.03, -11.37, 26.0], [-5.32, -12.32, 25.67], [-3.88, -14.37, 25.34], [-9.02, -13.32, 24.07], [-3.82, -12.36, 23.78], [-6.1, -13.36, 23.46], [-3.85, -14.36, 22.16], [-9.89, -12.38, 21.81], [-4.69, -11.31, 21.61], [-6.07, -13.25, 20.4], [-8.26, -12.26, 20.08], [-10.29, -13.58, 19.6]], "relaxed_positions_A": [[-7.48, -6.1, 6.81], [-5.61, -7.46, 7.72], [-7.48, -9.12, 8.08], [-5.61, -6.54, 10.0], [-7.48, -9.99, 10.63], [-5.61, -8.45, 11.36], [-7.52, -5.84, 12.99], [-5.61, -7.44, 13.59], [-7.41, -9.07, 14.32], [-5.66, -6.87, 15.93], [-7.35, -10.04, 16.46], [-6.68, -8.62, 18.33], [-7.48, -1.09, 6.81], [-5.61, -2.45, 7.72], [-7.48, -4.12, 8.08], [-5.61, -1.54, 10.0], [-7.48, -4.99, 10.63], [-5.61, -3.44, 11.36], [-7.48, -0.97, 13.32], [-5.61, -2.56, 13.67], [-7.49, -3.97, 14.49], [-6.07, -1.65, 17.3], [-7.56, -5.57, 16.22], [-4.35, -5.08, 18.36], [-3.75, -6.1, 6.81], [-1.88, -7.46, 7.72], [-3.74, -9.12, 8.08], [-1.87, -6.54, 10.0], [-3.74, -9.99, 10.63], [-9.35, -8.45, 11.36], [-3.73, -5.85, 12.99], [-1.86, -7.49, 13.64], [-3.69, -9.09, 14.36], [-1.86, -7.08, 16.04], [-3.7, -10.17, 16.45], [-2.95, -9.01, 18.42], [-3.75, -1.09, 6.81], [-1.88, -2.45, 7.72], [-3.74, -4.12, 8.08], [-1.87, -1.54, 10.0], [-3.74, -4.99, 10.63], [-1.87, -3.44, 11.36], [-3.75, -0.98, 13.24], [-1.87, -2.54, 13.65], [-3.73, -3.96, 14.48], [-2.31, -1.47, 17.6], [-3.68, -5.66, 16.1], [-8.35, -4.56, 18.32], [-7.48, -11.1, 6.81], [-5.61, -12.47, 7.72], [-7.48, -14.13, 8.08], [-5.61, -11.55, 10.0], [-7.48, -15.0, 10.63], [-5.61, -13.46, 11.36], [-7.46, -11.03, 13.03], [-5.63, -12.53, 13.87], [-7.57, -14.14, 14.67], [-5.57, -11.53, 16.21], [-4.19, -0.26, 16.79], [-4.88, -13.15, 18.26], [-3.75, -11.1, 6.81], [-9.35, -12.47, 7.72], [-3.74, -14.13, 8.08], [-9.35, -11.55, 10.0], [-3.74, -15.0, 10.63], [-9.35, -13.46, 11.36], [-3.72, -11.05, 13.05], [-9.38, -12.56, 13.88], [-3.86, -14.12, 14.76], [-9.22, -11.5, 16.24], [-0.4, -0.13, 16.98], [-8.61, -13.19, 17.93], [-7.7, -13.63, 31.6], [-2.31, -0.35, 31.4], [-4.58, -1.38, 31.06], [-9.7, -14.37, 29.81], [-0.75, -0.33, 29.45], [-6.73, -14.34, 29.1], [-4.42, -1.29, 27.92], [-6.72, -0.33, 27.56], [-1.55, -1.29, 27.24], [-6.68, -14.36, 26.01], [-5.24, -0.3, 25.68], [-3.8, -2.35, 25.35], [-1.51, -1.26, 24.08], [-3.83, -0.33, 23.73], [-6.12, -1.27, 23.39], [-3.74, -2.41, 22.29], [-2.36, -0.3, 21.83], [-8.46, -14.49, 21.45], [-6.08, -1.43, 19.74], [-0.87, -0.34, 19.8], [-3.26, -1.29, 19.75], [-7.7, -1.62, 31.6], [-6.05, -3.36, 31.4], [-8.32, -4.38, 31.06], [-2.23, -2.36, 29.81], [-4.49, -3.34, 29.45], [-6.73, -2.33, 29.1], [-8.15, -4.29, 27.92], [-2.99, -3.33, 27.56], [-5.28, -4.29, 27.24], [-6.68, -2.35, 26.01], [-1.5, -3.3, 25.68], [-7.54, -5.35, 25.35], [-5.24, -4.24, 24.18], [-7.52, -3.31, 23.76], [-2.33, -4.3, 23.47], [-7.52, -5.37, 22.24], [-6.1, -3.31, 21.8], [-0.8, -2.21, 21.51], [-2.2, -4.25, 20.45], [-4.43, -3.36, 20.09], [-6.44, -4.71, 19.7], [-7.7, -7.62, 31.6], [-6.05, -9.36, 31.4], [-8.32, -10.39, 31.06], [-2.23, -8.37, 29.81], [-4.49, -9.34, 29.45], [-6.73, -8.34, 29.1], [-8.15, -10.3, 27.92], [-2.99, -9.34, 27.56], [-5.28, -10.3, 27.24], [-6.68, -8.35, 26.01], [-8.97, -9.31, 25.68], [-7.54, -11.36, 25.35], [-5.23, -10.29, 24.18], [-7.55, -9.35, 23.84], [-9.85, -10.31, 23.45], [-7.55, -11.44, 22.36], [-6.07, -9.33, 22.02], [-8.44, -8.4, 21.67], [-9.84, -10.3, 20.46], [-4.73, -9.28, 19.98], [-7.12, -10.23, 19.98], [-3.96, -4.62, 31.6], [-2.31, -6.36, 31.4], [-4.58, -7.38, 31.06], [-5.96, -5.36, 29.81], [-8.22, -6.34, 29.45], [-2.99, -5.33, 29.1], [-4.42, -7.3, 27.92], [-6.72, -6.33, 27.56], [-9.02, -7.29, 27.24], [-2.94, -5.35, 26.01], [-5.24, -6.3, 25.68], [-3.8, -8.35, 25.35], [-8.96, -7.27, 24.13], [-3.77, -6.34, 23.83], [-6.11, -7.26, 23.49], [-3.81, -8.34, 22.26], [-2.33, -6.33, 21.86], [-4.61, -5.33, 21.76], [-6.13, -7.31, 20.61], [-8.32, -6.43, 19.94], [-3.45, -6.96, 19.72], [-3.96, -10.63, 31.6], [-9.79, -12.37, 31.4], [-4.58, -13.39, 31.06], [-5.96, -11.37, 29.81], [-8.22, -12.35, 29.45], [-2.99, -11.34, 29.1], [-4.42, -13.3, 27.92], [-6.72, -12.34, 27.56], [-9.02, -13.3, 27.24], [-2.94, -11.36, 26.01], [-5.24, -12.31, 25.68], [-3.8, -14.36, 25.35], [-8.97, -13.29, 24.1], [-3.79, -12.35, 23.81], [-6.07, -13.33, 23.45], [-3.84, -14.38, 22.17], [-9.89, -12.37, 21.85], [-4.69, -11.35, 21.64], [-6.1, -13.24, 20.44], [-8.29, -12.27, 20.08], [-10.39, -13.51, 19.63]], "largest_force_eV_per_A": 0.031}, "notes_on_the_results": {"warnings": ["The joined cell has rearranged, moving an atom of Se in CuSe₂ by 2.2 Å, and another search could end elsewhere.", "The crystals have begun to react or mix, and the values include that. These atoms have lost at least half of their shortest bonds to their own crystal, and are bonded to the other: 1 Se of CuSe₂ (from Se to Al), 3 Se of CuSe₂ (from Cu to Al), 1 Se of CuSe₂ (from Se to Cu) and 1 Se of CuSe₂ (from Cu to Cu)."]}, "run_times": ["structure search with the learned potential PET-MAD and D3 (177 atoms): 300 s on 16 vCPUs (AMD EPYC).", "r²SCAN+rVV10 relaxation of a slab in our DFT code, 3 runs (72 to 177 atoms): 81 to 669 s each on 16 vCPUs (AMD EPYC, Intel Xeon).", "r²SCAN+rVV10 single point of a slab in our DFT code, 3 runs (72 to 177 atoms): 124 to 543 s each on 16 vCPUs (Intel Xeon)."]}